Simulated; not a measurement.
{"formula": "Fe(NH3)2PO4", "space_group": "P2_1/c", "property": "band gap and magnetic moments under pressure", "method": {"name": "r²SCAN+U (U = 2.5 eV on Fe), from cells of slightly less and more volume with the shape and atoms relaxed, at 0 K", "program": "dft", "known_error": "In our tests of r²SCAN on nine mostly stiff crystals without moments, the gap's dE/d ln V was on average 1.0 eV from the measured one and its dE/dP 7 meV per GPa, though a soft crystal's error per GPa can be many times that, and those tests say nothing of a magnet's slopes."}, "notes": ["The remaining notes are on the crystal's structure and ground state.", "In our tests on oxides, the gap in r²SCAN with a U missed measured ones by 0.5 eV on average, and was about as often too wide as too narrow.", "r²SCAN+U can choose the wrong magnetic order, or give one to a crystal that really has none."], "caution": "Some of these results are doubtful; see the notes after them.", "structure": {"cell": {"a": 6.386, "b": 10.148, "c": 9.637, "beta": 128.25}, "sites": [["Fe", "4e", 0.1656, 0.1581, 0.4115], ["P", "4e", 0.209, 0.6619, 0.9592], ["O", "4e", 0.0603, 0.7187, 0.3379], ["O", "4e", 0.126, 0.5353, 0.8468], ["O", "4e", 0.1469, 0.6501, 0.0899], ["O", "4e", 0.4879, 0.1819, 0.4261], ["N", "4e", 0.2336, 0.1439, 0.0126], ["N", "4e", 0.4171, 0.1034, 0.687], ["H", "4e", 0.1444, 0.0778, 0.9111], ["H", "4e", 0.156, 0.1358, 0.0781], ["H", "4e", 0.3261, 0.025, 0.6956], ["H", "4e", 0.4025, 0.5733, 0.7751], ["H", "4e", 0.4328, 0.127, 0.0995], ["H", "4e", 0.4441, 0.1761, 0.77]], "relaxed_in": "r²SCAN+U (U = 2.5 eV on Fe)", "starting_structure": "a calculated one from the Materials Project"}, "values": {"gap_slope_with_pressure_meV_per_GPa": -2.1, "gap_slope_with_log_volume_eV": 0.11, "least_direct_gap_slope_with_log_volume_eV": 0.13, "log_moment_slope_with_log_volume": 0.01, "hydrostatic_bulk_modulus_GPa": 54.3}, "ground_state": {"method": "r²SCAN+U", "program": "dft", "energy_above_hull_meV_per_atom": 0, "band_gap_eV": 2.92, "magnetic_order": "antiferromagnetic"}, "notes_on_the_results": {"notes": ["With 2% less and more volume (steps of 0.02 in ln V), and the shape and atoms relaxed, in the same magnetic order, the pressure changes by +1.13 and −1.05 GPa, which is a bulk modulus of 54.3 GPa. Each 1% of volume changes a by 0.15%, b by 0.43% and c by 0.32%, and the angles too.", "The r²SCAN+U gap changes by −4 meV when squeezed and by +1 meV when stretched, so dE/d ln V is 0.11 eV and dE/dP is −2.1 meV per GPa. The two sides differ, so that slope is rough.", "The least direct gap changes by −4 meV when squeezed and by +1 meV when stretched, so its dE/d ln V is 0.13 eV and its dE/dP is −2.5 meV per GPa. The two sides differ, so that slope is rough.", "The integral of the spin density's size, which is 0.35 μB per atom, changes by −0.01% when squeezed and by +0.01% when stretched, so d ln m/d ln V is 0.01.", "A slope of under 1 eV in the volume is within the method's error, so even its sign is unsure."]}, "run_times": {"this_property": ["r²SCAN+U relaxation in a fixed cell, 9 runs (112 atoms, 40 k-points, spin-polarised): from 86 s (4 steps) to 5.2 min (7 steps) on 16 vCPUs, summing to 32 min.", "r²SCAN+U single point with band energies, 3 runs (112 atoms, 40 k-points, bands at 67 k-points, spin-polarised): 3.4 to 6.1 min each on 16 vCPUs (Intel Xeon), summing to 14 min.", "Together these used 12 vCPU-hours."]}}